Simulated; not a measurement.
{"formula": "TiFeB3", "space_group": "Cmcm", "property": "magnetic ground state among collinear orders", "method": {"name": "r²SCAN", "program": "dft", "known_error": "On metals of V to Ni other than oxides and halides in our tests, it told rightly whether a magnet has a net moment or is an antiferromagnet in 82 of 96, made strong magnets' net moments 14% too large on average, and gave moments to 13 of 22 that have no magnetic order. Its competing phases and elements may have used any of our builds. Put on one zero, their energies agreed within 0.13 meV per atom in nine of ten, but about one magnetic run in fifty ended in another state."}, "notes": ["The moments are spins alone, and a site's is that within a sphere whose radius is about 0.4 of its atom's shortest bond.", "A label such as B3 counts that element's sites, in the structure's order.", "r²SCAN puts the magnetic metals Cr, Fe and Co too low in energy beside many of their compounds, so one that has been made can seem unstable, most of all where that element is among its competing phases.", "Plain r²SCAN's moments in the antiferromagnetic metals that we tested were about right where the measured ones are large, but 1 to 2 μB too high where those are about 2 μB or less. Plain r²SCAN also gives moments, small or large, to many metals that have no magnetic order."], "caution": "Some of these results are doubtful; see the notes after them.", "values": {"magnetic_order": "antiferromagnetic", "kind_of_order_is_decided_in_this_method": true, "net_moment_μB_per_formula_unit": 0.0, "site_moments_μB": {"Fe": [2.15, -2.15, 1.97, -1.97], "B3": [0.04, -0.04]}, "list_of_orders": [{"order": "the ground state's order (spins opposed in 1/4 of the Fe–Fe pairs at 2.67 Å and all at 7.52 Å)", "energy_meV_per_magnetic_atom": -26}, {"order": "spins opposed in none of the Fe–Fe pairs at 2.67 Å and all at 7.52 Å", "energy_meV_per_magnetic_atom": -7.1}, {"order": "parallel spins", "energy_meV_per_magnetic_atom": 0}, {"order": "spins opposed in half of the Fe–Fe pairs at 2.67 Å and all at 7.52 Å", "energy_meV_per_magnetic_atom": 10.0}, {"order": "spins opposed in all of the Fe–Fe pairs at 2.67 Å and all at 7.52 Å", "energy_meV_per_magnetic_atom": 29}]}, "structure": {"cell": {"a": 3.132, "b": 17.866, "c": 2.992}, "sites": [["Ti", "4c", 0, 0.0742, 0.25], ["Fe", "4c", 0, 0.7941, 0.25], ["B", "4c", 0, 0.3769, 0.25], ["B", "4c", 0, 0.4753, 0.25], ["B", "4c", 0, 0.6754, 0.25]], "relaxed_in": "r²SCAN", "starting_structure": "a calculated one from the Alexandria database"}, "ground_state": {"method": "r²SCAN", "program": "dft", "energy_above_hull_meV_per_atom": 44}, "notes_on_the_results": {"notes": ["By their coarse meshes of k-points, the list's energies can be several meV off.", "Spins are opposed in 1/4 of the Fe–Fe pairs at 2.68 Å and in none at 2.99 Å.", "This is the lowest state found from 15 collinear starts. The list's distances and energies, per Fe, are from rougher runs with fewer k-points, on the structure relaxed from parallel spins. With the two compared states relaxed and with the full k-points, this state lies 50 meV per Fe below parallel spins. The list leaves out further states, from +14.4 up.", "By our own fit to the orders' energies, the couplings compete. So a non-collinear order, which this search leaves out, is likely to be lower.", "In its magnetic order, a distortion shifts atoms by up to 0.06 Å, which is averaged out in the structure that is given."]}}